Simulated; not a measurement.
{"defect": "a vacancy of O", "passivant": "2 F", "place": "0.1 Å into the amorphous SiO₂ from interface 1, the upper (001) face of Si under SiO₂", "stack": "HfO₂/SiO₂ on Si(001)", "series": ["the passivants of one O vacancy (at O99, a vacancy of O) in a stack of HfO₂/SiO₂ on Si(001), by the passivant", "2 F, at the vacancy that O99 leaves in a stack of HfO₂/SiO₂ on Si(001), and in stacks of the same bonding, by the channel's share of Ge"], "model": "The clean cell has 289 atoms and is 10.9 × 10.9 Å in the plane. It repeats 16 Å of Si, 6 Å of amorphous SiO₂, 10 Å of amorphous HfO₂ and 6 Å of amorphous SiO₂, with no vacuum. The cell is a periodic stack of 16 Å of Si(001), at its own r²SCAN lattice in the plane, and 10 Å of amorphous HfO₂, of about 9.5 g/cm³, with 6 Å of amorphous SiO₂ between them on each side. The channel's two faces have 24 Si–O and 4 Si–H bonds, and 2 Si–Si between their own atoms. The film has just enough oxygen to close every shell. The learned potentials NEP89 and PET-MAD melted the film and cooled it over about 160 ps, with restraints that kept the faces' chosen bonds, the layers and a small dipole, and kept it from crystallising. It was chosen from several such quenches for a clean gap and a weak field in the channel, in r²SCAN. r²SCAN made and undid 24 defects in it, to let it settle, and relaxed its atoms and its period. A real interface has many local structures, and this is only one model.", "method": "Plane-wave PAW DFT in our DFT code, with waves that fade out about a cutoff of 510 eV and end at 561, the one k-point (¼, ¼, ¼) and 0.01 eV of Gaussian smearing. The meta-GGA r²SCAN and the screened hybrid HSE06 each relaxed all the atoms, at a fixed lattice. The learned potential PET-MAD, which knows no charge, relaxed 48 starts of the bare defect and 54 with the passivant, and proposed their forms. Rough neutral single points, and then the relaxed states' orbitals, suggested which charges could be stable with the Fermi level between about -1.6 and 2.7 eV on HSE06's scale below. No charge past ±4 was tried, nor past ±2 in a cell that differs from the clean one only by an O atom or an added H. r²SCAN relaxed the likeliest forms, and any that were built by rule, with the charge +2, 0, −1 or −2 when bare and +2, +1 or 0 with the passivant. In each charge that the bare defect or the passivated one held, it also relaxed any new form among the lowest two that another learned potential found from those forms and 32 or more distortions. For the bare and the passivated defect that search had two rounds, whose starts and forms are counted together, repeats included. The second had more and other distortions, and handed up to twice as many forms to r²SCAN. HSE06 relaxed the lowest of them, and further starts. Each charge's lowest state was then solved again with a free spin and a search for lower electronic states. A charge counts only if it stays at the defect, and its periodic images are removed by this study's own solution of Komsa and Pasquarello's model for layered dielectrics. The single points are only of the charges that HSE06 holds. So small a cell can't show a shallow level. A layer's band edges are calculated apart, in the same functional on a k-mesh, and lined up by the potential at its inner atoms. They are the bulk material's, and lack a thin layer's confinement, though a monolayer's are those of the lone sheet. A crystal's have r²SCAN's shift from spin–orbit coupling, which nothing else has, and a glass's lie in the tails of its bands. No energy has vibrations or temperature.", "known_errors": "Against 10 measured activation energies of H₂'s reaction with dangling bonds and of the H's loss, with zero-point terms, HSE06 was 0.35 eV off on average (16% of their size). That missed our marks, but beat predicting no change between like cases. The others' mean misses were: HISS 0.36 eV (17%), r²SCAN 0.39 eV (18%). At the Si and Ge of a channel, its barriers counted from H₂ in the gas were on average 0.33 eV too low (21%), and its energies to free an H atom 0.48 eV too high (18%). Some of the measured barriers count from H₂ dissolved in the oxide, which could move that first error by 0.1 eV (6%) either way. Those are all in Si, SiGe, SiC or SiO₂, and no other material's, passivant's or step's energy was checked. r²SCAN's anharmonic X–H stretches were on average 2.6% from 12 measured ones, some of them on free surfaces. That failed our check, as it did no better between like cases than predicting no change. Against 10 measured levels of dangling bonds at Si and SiC under SiO₂, HSE06 was 0.58 eV off on average (28% of the gap). That failed our check, as it did no better between like cases than predicting no change. On Si its +1/0 levels were on average 0.31 eV too low (28%), and its 0/−1 levels 0.13 eV too high (12%). On SiC those of a C adatom over a second-layer C, which may not be the measured centre, were 2.01 eV too high (62%). Against 46 measured levels of main-group defects in bulk crystals, placed in the middle of such stacks' channels, HSE06 gave a value for 43, and was 0.13 eV off on average (7% of the gap). That missed our marks, but beat predicting no change between like cases. Against 24 measured levels of transition metals placed likewise, HSE06 was 0.18 eV off on average (13% of the gap). That passed our check. Against 9 measured levels in insulators, which are less surely assigned, HSE06 gave a value for 7, and was 0.54 eV off on average (8% of the insulator's calculated gap), mostly too low. That missed our marks, but beat predicting no change between like cases. Against 36 measured valence offsets at insulators, HSE06 was 0.73 eV off on average (36% of their size), mostly too low. That missed our marks, but beat predicting no change between like cases. HSE06's isotropic hyperfine couplings were a median of 22% from 9 measured ones. That missed our marks, but beat predicting no change between like cases. This stack's HSE06 barrier for holes from Si into amorphous SiO₂, as a mean over its interfaces, is 0.61 eV (14%) under the median of 4 laboratories' measurements. This stack's HSE06 barrier for holes from amorphous HfO₂ into amorphous SiO₂, as a mean over its interfaces, is 0.54 eV (53%) under the median of 2 laboratories' measurements. This stack's HSE06 barrier for electrons from the valence edge of Si into amorphous SiO₂, as a mean over its interfaces, is 0.63 eV (15%) under the median of 2 laboratories' measurements. A 4×4 k-mesh moved r²SCAN's formation energies of seven defects by up to 0.03 eV (about 1%) in a stack on Si that is 12 Å wide, and a Si vacancy's by 0.18 eV (about 5%) in one of 11 Å. The search for forms had one round unless the method says two, and it can miss a lower one, above all in a glass. After one round, a harder search put some charge over 0.1 eV lower in r²SCAN in 18 of 70 random defects, by 0.55 eV on average (19% of those formation energies) and up to 1.3. After two, a third round did so in 8 of 50 others, by 0.47 eV on average (23% of those formation energies) and up to 1.0. A state with fewer than two unpaired electrons had our DFT code's light search for lower electronic states, and its standard one lowered none of 180 such states. In 139 defects, VASP's r²SCAN levels on the same structures differed by 0.02 eV on average (0.8% of the first layer's HSE06 gap). In 73 cases drawn at random, a wider search from another seed found a passivated form over 0.1 eV lower in r²SCAN for 21, by up to 3.44 eV (74% of its binding energy). In 69 cases, VASP's r²SCAN binding energy on the same structures differed by 0.03 eV on average (0.5%).", "notes": ["The lone interstitial: In HSE06's charge +1 it brings the new bonds Si52–F290 and Si63–F290. In HSE06's charge −1 it brings the new bond Si58–F290.", "Bare: In r²SCAN the search found a lower electronic state for charge −2, whose energy is given without a relaxation of its own.", "Bare: The defect may have further levels in its own layer's wider gap, since a charge whose orbital lies in the bands of Si can't be kept on it here.", "Bare: At a level outside the gap of Si, one of the two charges would in time give its carrier to those bands. It stays at the defect here, since this thin cell's gap is wider or its own atoms hold it.", "With the passivant: Other charges were tried only in r²SCAN, which gave none that HSE06 took up. This cell can't show a shallow level."], "conventions": "Edges, levels and orbitals count from each functional's own valence edge of Si, where that layer comes nearest to the bare defect, though a lone interstitial inside that layer counts from the edge at its own place. A built-in field makes that edge vary with depth, which moves any energy that changes the charge. A binding energy is what it takes to remove the passivant, and a reaction energy is negative where passivation gives energy off. An energy at an edge or at mid-gap has the Fermi level there in Si, and each defect in its lowest held charge. Atoms keep their numbers in the clean stack, added ones follow those, and z runs across the layers. Each near atom is at its periodic image nearest the defect, so a bond may cross the cell's edge. An IAO charge is an atom's charge in our DFT code's intrinsic atomic orbitals.", "band_edges_eV": {"HSE06": {"Si": {"valence": 0.0, "conduction": 1.13}, "amorphous SiO₂": {"valence": -3.95, "conduction": 3.52}, "amorphous HfO₂": {"valence": -3.2, "conduction": 2.36}}, "HISS": {"Si": {"valence": 0.0, "conduction": 1.41}, "amorphous SiO₂": {"valence": -4.44, "conduction": 4.1}, "amorphous HfO₂": {"valence": -3.63, "conduction": 2.73}}, "TASK": {"Si": {"valence": 0.0, "conduction": 1.0}, "amorphous SiO₂": {"valence": -3.72, "conduction": 4.77}, "amorphous HfO₂": {"valence": -2.93, "conduction": 2.39}}, "r²SCAN": {"Si": {"valence": 0.0, "conduction": 0.76}, "amorphous SiO₂": {"valence": -3.35, "conduction": 3.01}, "amorphous HfO₂": {"valence": -2.68, "conduction": 1.77}}, "G₀W₀ from HSE06, in the bulk crystal, on HSE06's scale, with no like correction to the defect's levels": {"known_error": "G₀W₀'s edges aren't shown to be better than the hybrids'. It has no vertex terms or vibrations, its gap of Si is 1.41 eV, or 26% over the 1.12 measured at room temperature, and a start from r²SCAN made seven crystals' gaps 6 to 15% narrower.", "Si": {"valence": -0.55, "conduction": 0.86}}}, "binding_energy_eV": {"against 2 free F atoms": {"with both in charge 0": {"HSE06": 9.3, "HISS": 9.6, "r²SCAN": 9.77}, "at the valence edge": {"HSE06": 9.3, "HISS": 9.6, "r²SCAN": 9.77}, "at mid-gap": {"HSE06": 9.3, "HISS": 9.6, "r²SCAN": 9.77}, "at the conduction edge": {"HSE06": 9.3, "HISS": 9.6, "r²SCAN": 9.77}}, "against 2 separate atoms of interstitial F, as found at one place 6.5 Å into the Si": {"at the valence edge, where HSE06 gives that the charge +1": {"HSE06": 2.79, "r²SCAN": 3.29}, "at mid-gap, where HSE06 gives that the charge +1": {"HSE06": 3.92, "r²SCAN": 4.05}, "at the conduction edge, where HSE06 gives that the charge −1": {"HSE06": 3.99, "r²SCAN": 4.24}}}, "reaction_energy_at_mid-gap_eV": {"exchanging atoms with F₂ molecules": {"HSE06": -7.75, "HISS": -8.31, "r²SCAN": -8.06}, "from 2 HF, giving off H₂": {"HSE06": -1.94, "HISS": -2.23, "r²SCAN": -2.43}}, "effect on the gap of Si": {"bare, it is neutral across the gap; with the passivant, it is neutral across the gap": ["HSE06", "HISS", "r²SCAN"]}, "lowest_held_charges_as_the_Fermi_level_rises_through_that_gap": {"bare": {"HSE06": ["0"], "HISS": ["0"], "TASK": ["0"], "r²SCAN": ["0"]}, "passivated": {"HSE06": ["0"], "HISS": ["0"], "r²SCAN": ["0"]}}, "charge_transition_levels_eV": {"bare": {"0/−1, which are never the lowest together in HSE06": {"HSE06": 3.13, "HISS": 3.49, "TASK": 3.34}, "0/−2": {"HSE06": 2.32, "HISS": 2.69, "TASK": 2.38, "r²SCAN": 1.96}, "−1/−2, which are never the lowest together in HSE06": {"HSE06": 1.5, "HISS": 1.89, "TASK": 1.41}}, "passivated": "No deep level was found."}, "agreement_of_the_functionals": {"spread_of_the_binding_energy_at_mid-gap": "0.47 eV, or 5% of HSE06's binding energy", "all_give_the_reaction_with_the_elements_one_sign": true, "all_give_one_effect_on_the_gap": true}, "bare_at_mid-gap_in_HSE06": [{"charge": "0", "net_spin_moment_mu_B": 0, "atoms": [{"atom": "Si96", "bonds_angstrom": {"O107": 1.678, "Si88": 2.386, "Si87": 2.438, "Si95": 2.489}, "bond_angles_degrees": [97.6, 102.7, 105.7, 110.9, 114.8, 123.1], "iao_charge": 0.56, "iao_charge_in_the_clean_stack": 1.08}, {"atom": "Si95", "bonds_angstrom": {"O106": 1.649, "Si84": 2.371, "Si85": 2.403, "Si96": 2.489}, "bond_angles_degrees": [103.1, 103.6, 108.7, 110.1, 112.8, 118.6], "iao_charge": 0.56, "iao_charge_in_the_clean_stack": 1.08}], "distances_across_the_defect_angstrom": {"Si96–Si95": 2.49}, "new_bonds_angstrom": {"Si95–Si96": 2.49}, "largest_move_of_a_host_atom_angstrom": {"within 5 Å": 0.42, "beyond": 0.12}, "included_correction_for_periodic_images_eV": 0.0}], "passivated_in_HSE06": [{"charge": "0", "net_spin_moment_mu_B": 0, "atoms": [{"atom": "F290", "bonds_angstrom": {"Si95": 1.636}, "iao_charge": -0.53}, {"atom": "F291", "bonds_angstrom": {"Si96": 1.63}, "iao_charge": -0.55}, {"atom": "Si96", "bonds_angstrom": {"F291": 1.63, "O107": 1.652, "Si88": 2.358, "Si87": 2.419}, "bond_angles_degrees": [90.7, 97.3, 99.8, 107.9, 116.5, 132.3], "iao_charge": 1.12, "iao_charge_in_the_clean_stack": 1.08}, {"atom": "Si95", "bonds_angstrom": {"O106": 1.621, "F290": 1.636, "Si84": 2.335, "Si85": 2.382}, "bond_angles_degrees": [99.3, 100.0, 106.5, 108.3, 115.0, 124.4], "iao_charge": 1.09, "iao_charge_in_the_clean_stack": 1.08}], "distances_across_the_defect_angstrom": {"Si96–Si95": 3.87}, "new_bonds_angstrom": {"Si95–F290": 1.64, "Si96–F291": 1.63}, "largest_move_of_a_host_atom_angstrom": {"within 5 Å": 0.57, "beyond": 0.09}, "included_correction_for_periodic_images_eV": 0.0, "near_atoms_angstrom": {"Si96": [0.73, 0.6, -0.19], "F290": [-0.94, -0.95, 0.11], "O107": [0.91, 0.3, 1.43], "Si87": [-0.97, 1.79, -1.44], "F291": [1.76, 1.86, -0.35], "Si88": [1.82, -0.88, -1.66], "Si95": [-2.14, -1.98, -0.28], "Si175": [1.89, -0.17, 2.64], "Si80": [0.41, -2.21, -2.99], "O106": [-2.77, -2.26, 1.19], "Si85": [-0.9, -3.58, -1.54], "Si84": [-3.69, -0.75, -1.52], "O205": [3.3, 0.63, 2.61], "Si78": [0.41, 3.19, -2.85], "Si75": [3.21, 0.5, -2.98], "O100": [3.49, 2.8, 1.16], "Si160": [-2.56, -3.04, 2.58], "Si89": [3.56, 3.45, -0.34], "Si275": [4.34, 1.74, 2.04], "Si86": [1.9, 4.55, -1.63], "Si83": [4.63, 1.95, -1.77]}}], "higher_forms_with_the_passivant": {"charge 0": {"r²SCAN": [{"eV_higher": 0.27, "net_spin_moment_mu_B": 0, "new_bonds_angstrom": {"Si95–F290": 1.63, "Si96–F291": 1.63}}, {"eV_higher": 2.05, "net_spin_moment_mu_B": 0, "new_bonds_angstrom": {"Si83–O100": 1.63, "Si89–Si275": 2.44, "Si95–F290": 1.63, "Si96–F291": 1.63}, "broken_bonds_angstrom": {"Si83–Si89": 3.1, "O100–Si275": 3.06}}]}}, "charges_tried_and_not_held_with_the_passivant": {"r²SCAN": {"+2": "a hole lay in the stack's own filled states, wholly or in part", "+1": "a hole lay in the stack's own filled states, wholly or in part"}}, "run_times": ["r²SCAN relaxation in our DFT code, 36 runs (288 to 290 atoms): 105 to 1,275 s each on 16 vCPUs (AMD EPYC, Intel Xeon).", "search of the defect's forms with the learned potential PET-MAD, 6 runs (288 to 290 atoms): 299 to 561 s each on 16 vCPUs (AMD EPYC).", "r²SCAN single point with a search for lower states in our DFT code, 5 runs (288 to 290 atoms): 184 to 1,424 s each on 32 vCPUs (AMD EPYC).", "r²SCAN rough single points on the proposed forms in our DFT code, 11 runs (288 to 290 atoms): 85 to 228 s each on 16 vCPUs (AMD EPYC, Intel Xeon).", "relaxations with a learned potential, and not DFT, 10 runs (288 to 290 atoms): 3 to 17 s each on one shared H100.", "HSE06 relaxation in our DFT code, 4 runs (289 to 290 atoms): 231 to 481 s each on 32 vCPUs (AMD EPYC).", "HSE06 single point with a search for lower states in our DFT code, 2 runs (289 to 290 atoms): 74 to 77 s each on one H100.", "HSE06 relaxation in our DFT code, 5 runs (288 to 290 atoms): 22 to 82 s each on one H200.", "HSE06 single point with a search for lower states in our DFT code, 6 runs (288 to 290 atoms): 65 to 76 s each on one H200.", "HISS single point with a search for lower states in our DFT code, 4 runs (288 to 289 atoms): 81 to 100 s each on one H200.", "TASK single point with a search for lower states in our DFT code, 4 runs (288 to 289 atoms): 215 to 603 s each on 32 vCPUs (AMD EPYC, Intel Xeon).", "r²SCAN relaxation in our DFT code, 8 runs (290 atoms): 15 to 26 s each on one H100.", "r²SCAN single point with a search for lower states in our DFT code (290 atoms): 21 s on one H100.", "HSE06 relaxation in our DFT code (290 atoms): 25 s on one H100.", "HISS single point with a search for lower states in our DFT code (290 atoms): 100 s on one H100."]}